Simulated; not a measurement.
{"formula": "CoSb2O6", "space_group": "P-31m", "property": "magnetic ground state among collinear orders", "method": {"name": "r²SCAN+U (U = 2.3 eV on Co)", "program": "dft", "known_error": "On oxides and halides with a U in our tests, it told rightly whether a magnet has a net moment or is an antiferromagnet in 158 of 184, missed measured ordered moments by 0.3 μB on average, and gave an order to 10 of 11 that really have none. Its competing phases and elements may have used one too. Put on one zero, their energies agreed within 0.13 meV per atom in nine of ten, but about one magnetic run in fifty ended in another state."}, "notes": ["The moments are spins alone, and a site's is that within a sphere whose radius is about 0.4 of its atom's shortest bond.", "The values with spin–orbit coupling rest on a further run, with no atom moved and the spins started along c. All the others leave it out.", "In our tests on oxides, the gap in r²SCAN with a U missed measured ones by 0.5 eV on average, and was about as often too wide as too narrow."], "caution": "Some of these results are doubtful; see the notes after them.", "values": {"magnetic_order": "antiferromagnetic", "kind_of_order_is_decided_in_this_method": true, "net_moment_μB_per_formula_unit": 0.0, "site_moments_μB": {"Co": [2.69, -2.69]}, "with_spin_orbit": {"sizes_of_spin_moments_μB": {"Co": 2.68}}, "without_it_on_the_same_k_points": {"sizes_of_spin_moments_μB": {"Co": 2.69}}, "list_of_orders": [{"order": "the ground state's order (spins opposed in all of the Co–Co pairs at 4.48 Å and none at 5.19 Å)", "energy_meV_per_magnetic_atom": -5.4}, {"order": "spins opposed in half of the Co–Co pairs at 4.48 Å and 2/3 at 5.19 Å", "energy_meV_per_magnetic_atom": -4.8}, {"order": "spins opposed in none of the Co–Co pairs at 4.48 Å and 2/3 at 5.19 Å", "energy_meV_per_magnetic_atom": -3.9}, {"order": "spins opposed in all of the Co–Co pairs at 4.48 Å and 2/3 at 5.19 Å", "energy_meV_per_magnetic_atom": -2.1}, {"order": "parallel spins", "energy_meV_per_magnetic_atom": 0}]}, "structure": {"cell": {"a": 5.193, "c": 4.481}, "sites": [["Co", "1a", 0, 0, 0], ["Sb", "2d", "1/3", "2/3", 0.5], ["O", "6k", 0.3516, 0, 0.263]], "relaxed_in": "r²SCAN+U (U = 2.3 eV on Co)", "starting_structure": "a calculated one from the Open Quantum Materials Database"}, "ground_state": {"method": "r²SCAN+U", "program": "dft", "energy_above_hull_meV_per_atom": 82}, "notes_on_the_results": {"notes": ["By their coarse meshes of k-points, the list's energies can be several meV off.", "The crystal lies 82 meV per atom above another structure of this formula, a measured one (COD 1530639) in space group P4_2/mnm.", "Spins are opposed in all of the Co–Co pairs at 4.48 Å and in none at 5.19 Å. The spins form alternating (001) layers, 4.5 Å apart.", "This is the lowest state found from seven collinear starts. The list's distances and energies, per Co, are from rougher runs with fewer k-points, on the structure relaxed from parallel spins. With the full k-points, and relaxed only where that promised a gain, this state lies 5.4 meV per Co below parallel spins. Relaxing this order promised next to no gain, so its structure is the one to which the parallel start relaxed. The list leaves out the state without moments, which lies at +2810.", "The electrons with a U may settle in several states, and this is the lowest that a search found in this cell."]}}